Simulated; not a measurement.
{"formula": "KNaMoO2F4", "space_group": "P4/nmm", "property": "band gap", "method": {"name": "HSE06, without phonons or spin–orbit coupling, but for the values that name the coupling", "program": "dft", "known_error": "In our tests on 25 oxides of early transition metals to which it gave 2 to 4 eV, HSE06 missed the measured gap, mostly an edge of absorption, by 0.4 eV on average, and was usually too wide."}, "structure": {"origin_choice": 2, "cell": {"a": 5.953, "c": 8.307}, "sites": [["K", "2a", 0.75, 0.25, 0], ["Na", "2c", 0.25, 0.25, 0.2755], ["Mo", "2c", 0.25, 0.25, 0.7593], ["O", "2c", 0.25, 0.25, 0.5489], ["O", "2c", 0.25, 0.25, 0.9789], ["F", "8j", 0.0206, 0.0206, 0.7673]], "relaxed_in": "r²SCAN", "starting_structure": "a calculated one from the Materials Project"}, "values": {"band_gap_eV": 3.35, "gap_type": "direct", "valence_top_at": "Γ", "conduction_bottom_at": "Γ", "least_direct_gap_eV": 3.35, "band_gap_with_spin_orbit_eV": 3.35}, "ground_state": {"method": "r²SCAN", "program": "dft", "energy_above_hull_meV_per_atom": 158, "band_gap_eV": 1.97, "magnetic_order": "none"}, "notes_on_the_results": {"notes": ["The conduction bands are as low at Z, to within 0.01 eV.", "Spin–orbit coupling doesn't change the gap in r²SCAN on this structure, and so is taken not to change HSE06's."]}, "run_times": {"this_property": ["HSE06 single point (18 atoms, 32 k-points): 19 s on 16 vCPUs (AMD EPYC).", "r²SCAN+SOC single point with band energies (18 atoms, 36 k-points, with a search for the band edges over many further k-points): 10 s on 16 vCPUs (AMD EPYC).", "Together these used 7.7 vCPU-minutes.", "Of these, the runs added for a study of the band edges with spin–orbit coupling (methods run: r²SCAN+SOC) used 2.7 vCPU-minutes.", "A calculation may also rest on runs that weren't added for it."]}}